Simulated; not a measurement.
{"formula": "Fr2AgBiCl6", "space_group": "Fm-3m", "property": "electric field gradients and quadrupole couplings", "method": {"name": "r²SCAN+rVV10", "program": "dft", "known_error": "In our tests on 74 crystals, 83 quadrupole couplings of various elements lay typically 10% from the measured ones, and within 25% four times in five, though small ones can be far off."}, "notes": ["The gradients are for atoms at rest. Vzz is the tensor's principal value of largest size. A coupling is the size of eQVzz/h, for the isotope's tabulated quadrupole moment Q (Stone, IAEA, INDC(NDS)-0833, 2021).", "Spin–orbit coupling is left out, which can move the gradients at and beside Bi. In our tests it moved some heavy elements' by next to nothing, and Bi's in Bi₂Se₃ by over half.", "The remaining notes are on the crystal's structure and ground state.", "Nearly all the compounds of Fr from which the hull is built are copies of like elements' compounds, so a missing competing phase is likelier than usual.", "r²SCAN+rVV10 puts Cu's and Ag's filled d levels too high, so such a compound's gap is typically 1 to 2 eV too narrow, and can close.", "With spin–orbit coupling a gap in r²SCAN+rVV10 is usually too narrow, so it needn't be nearer the real one than the gap without."], "values": {"sites": {"Fr": {"Vzz_1e21_V_per_m2": 0.0}, "Ag": {"Vzz_1e21_V_per_m2": 0.0}, "Bi": {"Vzz_1e21_V_per_m2": 0.0}, "Cl": {"Vzz_1e21_V_per_m2": 12.0, "asymmetry": 0.0, "Vzz_axis": "along ⟨100⟩ (along its bonds to Ag and Bi)", "isotope": "35Cl", "quadrupole_coupling_size_MHz": 23.7, "highest_NQR_line_MHz": 11.8}}}, "structure": {"cell": {"a": 10.763}, "sites": [["Fr", "8c", 0.25, 0.25, 0.25], ["Ag", "4a", 0, 0, 0], ["Bi", "4b", 0.5, 0.5, 0.5], ["Cl", "24e", 0.2489, 0, 0]], "relaxed_in": "r²SCAN+rVV10", "starting_structure": "a guess, made by putting other elements into another crystal's structure, with its cell estimated from like compounds, by learned potentials and a fit to DFT's volumes"}, "ground_state": {"method": "r²SCAN+rVV10", "program": "dft", "energy_above_hull_meV_per_atom": 0, "magnetic_order": "none"}, "notes_on_the_results": {"notes": ["Among the atoms of Cl, Vzz lies along 3 different directions.", "By Löwdin's projections, Cl's p orbital along the axis of Vzz holds 1.71 electrons, and the two across it 1.94 each on average. These counts move charge from anions to cations, so they compare only between sites with like neighbours, and to about 0.03 electron. In our tests such counts followed large changes of a gradient, but not always those of about 10%."]}, "run_times": {"this_property": ["r²SCAN+rVV10 single point with electric field gradients (10 atoms, 5×5×5 k-mesh): 16 s on 4 vCPUs (Intel Xeon).", "r²SCAN+rVV10 single point (10 atoms, 5×5×5 k-mesh): 24 s on 4 vCPUs (Intel Xeon).", "Together these used 2.7 vCPU-minutes."]}}